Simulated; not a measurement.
{"formula": "Ta2TeSe3", "space_group": "P-6m2", "property": "band gap", "method": {"name": "HSE06, without phonons or spin–orbit coupling", "program": "dft", "known_error": "In our tests HSE06 left no gap in two magnets that are measured to have one of about 1 eV or more."}, "notes": ["The calculation keeps the crystal's symmetry, so it could miss a gap that needs orbitals or charges to order, or atoms to pair.", "Spin–orbit coupling, which is left out, can open a gap in a partly filled 4d or 5d shell.", "An atomic sphere holds only a third to three quarters of a 4d or 5d ion's spin.", "The remaining notes are on the crystal's structure and ground state.", "The magnetic orders were compared without spin–orbit coupling, which is strong on Ta, and can change which is lowest.", "r²SCAN+rVV10 can give a metal moments that are too large, or that the real one lacks, and can choose the wrong order."], "caution": "The crystal's structure or ground state is in some doubt; see the notes after the results.", "structure": {"cell": {"a": 3.504, "c": 26.633}, "sites": [["Ta", "1a", 0, 0, 0], ["Ta", "1b", 0, 0, 0.5], ["Ta", "2h", "1/3", "2/3", 0.2429], ["Te", "2h", "1/3", "2/3", 0.4291], ["Se", "2g", 0, 0, 0.181], ["Se", "2g", 0, 0, 0.3049], ["Se", "2h", "1/3", "2/3", 0.062]], "relaxed_in": "r²SCAN+rVV10", "starting_structure": "a calculated one from the Alexandria database"}, "values": {"band_gap_eV": 0.0, "sizes_of_the_largest_moments_within_atomic_spheres_μB": {"Ta": 0.44}}, "ground_state": {"method": "r²SCAN+rVV10", "program": "dft", "energy_above_hull_meV_per_atom": 25, "band_gap_eV": 0.0, "band_gap_with_spin_orbit_eV": 0.0, "magnetic_order": "ferromagnetic", "kind_of_order_is_decided_in_this_method": false}, "notes_on_the_results": {"notes": ["Neither spin has a gap at the Fermi level in HSE06.", "The remaining notes are on the crystal's structure and ground state.", "The magnetic order is undecided, since the lowest states are too close to rank with confidence.", "Spin–orbit coupling takes the ground state's density of states at the Fermi level from 0.46 to 0.60 per eV per atom."]}, "run_times": {"this_property": ["HSE06 single point with band energies (12 atoms, 64 k-points, bands at 7 k-points, spin-polarised): 3.0 min on 16 vCPUs (AMD EPYC).", "HSE06 single point with band energies (12 atoms, 64 k-points, bands at 7 k-points, spin-polarised): 93 s on 32 vCPUs (AMD EPYC).", "PBEsol+U single point, 4 runs (12 atoms, 16 k-points, spin-polarised): 8 to 28 s each on 4 vCPUs (AMD EPYC), summing to 67 s.", "PBEsol+U search for the lowest filling of the orbitals (12 atoms, 16 k-points, spin-polarised, light settings): 8.7 min on 4 vCPUs (AMD EPYC).", "Together these used 2.3 vCPU-hours."]}}